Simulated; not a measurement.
{"fragment": "CH3C(C)CH3", "formula": "C4H6", "face": "Ir(111)", "about": "Part of a network of reactions for the thermal atomic layer deposition of Ir on itself. The slab was cut from the crystal at rev-vdW-DF2's lattice (a = 3.859 Å), and is 11.1 Å thick, with its lowest 67% of atoms held. In rev-vdW-DF2's tests of this slab with Cl, CO and an adatom, a finer k-mesh than the energies' moved an energy of adsorption by up to 0.02 eV (1.0%), a wider cell (where the site was the same) by 0.05 eV (2.3%), and more held layers by 0.06 eV (2.9%), where the percentages are of those energies' mean size.", "method": "Plane-wave PAW DFT. rev-vdW-DF2 made the structures and vibrations, from starts that learned potentials proposed, and r²SCAN+rVV10, optB88-vdW and RPBE are single points on those structures. optB88-vdW is close kin to rev-vdW-DF2, so their agreement shows little, and RPBE has no dispersion, so it binds large fragments too weakly. A star marks what is adsorbed. Each fragment is alone in its cell on a clean face, where a film that grows is crowded and rough. Energies are electronic, with no zero-point energy unless they say so. The slab is Ir96, with its lowest 64 atoms held, in a cell of 1.03 nm² by 30 Å, with a dipole correction. Its k-mesh is 2×2 shifted for structures and 3×3 shifted for energies, which are extrapolated from a Gaussian smearing of 0.2 eV. Each energy had a search for lower electronic states. rev-vdW-DF2's also tested for a magnet, and the other methods have spin only where it found one. Free molecules and solids were relaxed in rev-vdW-DF2 too, in cells and meshes of their own, and each method has one cutoff for them and the slab. Atoms count as bonded within 1.22 times the sum of their covalent radii plus 0.1 Å, and hollows of different stacking aren't told apart. Wavenumbers are with the slab held still, so by the reduced mass the stretch of a bond to one of its atoms is too low, by up to about half where that atom is much the lighter.", "search": "The learned potential PET-MAD relaxed 112 starts, which were made by docking it at random sites. It then tried 64 changes to the lowest. Another learned potential relaxed 144 more starts. DFT relaxed 3 of the proposed structures.", "known_errors": ["Against 9 binding energies of H, O and small molecules on Ru, Rh and Ir, derived from measurements, the mean absolute error was 0.33 eV (29% of the mean size) in rev-vdW-DF2, 0.49 (43%) in r²SCAN+rVV10, 0.33 (29%) in optB88-vdW and 0.29 (25%) in RPBE. In rev-vdW-DF2, all of them were too strong. RPBE's error is mostly that of NH₃ and two alkanes, which it binds too weakly or not at all. In rev-vdW-DF2, 7 differences between them of over 0.2 eV (0.61 on average) were 25% off, and 100% had the right sign. So rev-vdW-DF2 missed our pass mark (0.2 eV and 25%, with differences under 50% off and 85% right in sign). Trends between faces are barely tested. No measured case had a halogen, a precursor or a large ligand, or was on Mo or a compound.", "A random 75 early fragments were searched again, about three times as hard and from another seed. In rev-vdW-DF2 that found a state over 0.1 eV lower (3% of a mean formation energy) in 6 of them, by at most 0.8 eV. The larger ones among them had had about 50 to 65 starts on PET-MAD, where later ones have 112."], "formation_energy_eV": {"reaction": "4 CH4(g) → CH3C(C)CH3* + 5 H2(g)", "rev-vdW-DF2": 2.16, "r²SCAN+rVV10": 2.33, "optB88-vdW": 2.23, "RPBE": 3.6, "range": "1.44 eV, 56% of their mean size (0.17 eV without RPBE)", "signs": "agree"}, "in_rev-vdW-DF2": {"bonded": "C to 3 Ir; C to 1 Ir", "bonds_to_the_slab_Å": {"C1–Ir(s)": [2.0, 2.01, 2.09], "C2–Ir(s)": [2.31]}, "own_bonds_Å": {"C1–C2": 1.43, "C2–C3": 1.51, "C2–C7": 1.51}, "bader_charge_e": -0.24, "bader_charges_e": {"C1": -0.39, "C2": -0.03, "C3": 0.03, "C7": 0.03}, "work_function_eV": {"clean": 5.75, "with_it": 5.0}, "d_band_centre_of_the_bonded_atoms_when_clean_eV": -2.13, "largest_move_of_a_slab_atom_Å": 0.11, "wavenumbers_cm-1": "102 111 143 198 232 255 305 387 426 540 597 830 916 954 1025 1032 1163 1314 1338 1358 1393 1404 1415 1434 2901 2906 2958 2962 3000 3003", "poses_and_their_eV_above_it_on_the_structures_mesh": [["C to 3 Ir; C to 1 Ir", 0.0], ["C to 3 Ir; C to 1 Ir", 0.05]], "structure_Å": "C1 0.00 0.00 1.30; C2 0.00 1.02 2.30; C3 -1.26 1.35 3.07; H4 -1.29 2.42 3.31; H5 -1.26 0.79 4.02; H6 -2.17 1.08 2.51; C7 1.26 1.36 3.06; H8 1.29 2.43 3.31; H9 1.28 0.79 4.00; H10 2.17 1.10 2.49; Ir(s) -1.42 -0.75 0.09; Ir(s) 1.41 -0.75 0.09; Ir(s) -0.02 1.70 0.10"}, "run_times": ["a search for a fragment's poses with the learned potential PET-MAD (106 atoms): 735 s on 16 vCPUs (AMD EPYC).", "relaxations with a learned potential, and not DFT (106 atoms): 22 s on one shared H100.", "rev-vdW-DF2 relaxation of a slab, 4 runs (96 to 106 atoms): 58 to 339 s each on 16 vCPUs (AMD EPYC).", "rev-vdW-DF2 single point on a slab, with a search for lower electronic states, 3 runs (96 to 106 atoms): 37 to 598 s each on 16 vCPUs (AMD EPYC).", "r²SCAN+rVV10 single point on a slab, with a search for lower electronic states, 2 runs (96 to 106 atoms): 276 to 437 s each on 16 vCPUs (AMD EPYC).", "optB88-vdW single point on a slab, with a search for lower electronic states, 2 runs (96 to 106 atoms): 70 to 115 s each on 16 vCPUs (AMD EPYC).", "RPBE single point on a slab, with a search for lower electronic states, 2 runs (96 to 106 atoms): 52 to 75 s each on 16 vCPUs (AMD EPYC).", "rev-vdW-DF2 force constants of an adsorbate by finite differences in the DFT code, 2 runs (106 atoms): 993 to 1,255 s each on 16 vCPUs (AMD EPYC)."]}